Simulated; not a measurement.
{"formula": "Dy4Zr3O12", "space_group": "P-1", "property": "relaxed structure and formation energy", "method": {"name": "r²SCAN", "program": "our DFT code", "known_error": "On compounds of trivalent lanthanides with 4f in the core in our tests, it missed measured volumes by 1.5% and five formation enthalpies by 0.1 eV per atom on average. Its competing phases and elements may have used any of our builds. Put on one zero, their energies agreed within 0.13 meV per atom in nine of ten, but about one magnetic run in fifty ended in another state."}, "notes": ["A learned potential took the relaxation's first steps, and DFT finished it. No distortion of lower symmetry was looked for, except any that an order of spins or orbitals brings, so the crystal may be unstable against one.", "The hull is built from a list of measured and predicted phases of these elements, in the same method. Most of those were relaxed by a learned potential and then loosely by DFT, which in a few left the potential's cell as it was.", "A label such as Dy1 counts that element's sites, in the structure's order.", "Dy is calculated as trivalent, with its 4f electrons held in the core, so their moment and levels are left out. Its PAW file is pslibrary's, regenerated with an added f projector that was set by agreement with VASP.", "Holding 4f in the core leaves false steps in formation energy from one lanthanide to the next. In our tests against measurement, and relative to La₂O₃, the sesquioxides in plain r²SCAN are bound too weakly by 0.4 eV for each Pr, 0.25 for Nd and 0.1 for Sm, and too strongly by up to 0.1 for Tb to Er and 0.2 for Tm. Gd's and Lu's, with 4f in the valence, are 0.15 and 0.2 too weak on that scale. The steps are smaller in alloys. The energy above the hull mostly cancels these steps. A frozen 4f shell overstates the lanthanides' contraction. In our r²SCAN tests against measured cells, insulators' volumes were typically 2% too large with Pr or Nd and 1 to 2% too small with Dy to Tm, against 0.5% too large with Y, La or Lu.", "The gap in r²SCAN is usually too narrow, but the 4f levels that are left out, above all Pr's and Tb's, can really lie inside a wide gap, and make the real one narrower still."], "values": {"formation_energy_eV_per_atom": -3.87, "energy_above_hull_meV_per_atom": 0, "band_gap_eV": 4.71, "gap_is_direct": false, "least_direct_gap_eV": 4.86, "density_g_per_cm3": 7.38, "volume_Å3_per_atom": 13.22, "magnetic_order_without_4f_moments": "none", "dimensions_of_bonding": 3, "is_polar": false, "nearest_neighbours_Å": {"Zr–O": 2.06, "Dy–O": 2.22}, "neighbours": {"Dy1 and Dy2": "7 O at 2.22 to 2.52 Å", "Zr1 and Zr2": "6 O at 2.06 to 2.21 Å", "O1": "2 Zr at 2.09 and 2.10 Å and 1 Dy at 2.30 Å", "O2 and O3": "2 Zr at 2.09 to 2.21 Å and 2 Dy at 2.22 to 2.52 Å", "O4, O5 and O6": "1 Zr at 2.06 to 2.15 Å and 3 Dy at 2.22 to 2.43 Å"}, "shortest_distances_of_other_pairs_Å": {"Zr–Zr": 3.43, "Dy–Zr": 3.46, "Dy–Dy": 3.55}, "lowest_mixture_of_other_formulas": [{"formula": "Dy2O3", "space_group": "Ia-3", "share_of_atoms": 0.526, "formation_energy_eV_per_atom": -3.911, "structure_is_from": "the Materials Project"}, {"formula": "ZrO2", "space_group": "P2_1/c", "share_of_atoms": 0.474, "formation_energy_eV_per_atom": -3.742, "structure_is_from": "the Materials Project"}], "energy_above_that_mixture_meV_per_atom": -39}, "structure": {"cell": {"a": 6.306, "b": 6.368, "c": 6.548, "alpha": 99.93, "beta": 98.48, "gamma": 99.63}, "sites": [["Dy", "2i", 0.3026, 0.1345, 0.6106], ["Dy", "2i", 0.3865, 0.6993, 0.8656], ["Zr", "1a", 0, 0, 0], ["Zr", "2i", 0.1522, 0.6028, 0.3303], ["O", "2i", 0.023, 0.6786, 0.8831], ["O", "2i", 0.0783, 0.9129, 0.3051], ["O", "2i", 0.1716, 0.4307, 0.5747], ["O", "2i", 0.3142, 0.0654, 0.9402], ["O", "2i", 0.4121, 0.8114, 0.5651], ["O", "2i", 0.4147, 0.5834, 0.1797]], "relaxed_in": "r²SCAN", "before_relaxation": {"source": "a guess, made by putting other elements into another crystal's structure, and relaxing or resizing it with learned potentials", "space_group": "P-1", "cell": {"a": 6.321, "b": 6.371, "c": 6.552, "alpha": 99.87, "beta": 98.53, "gamma": 99.56}, "sites": [["Dy", "2i", 0.3026, 0.1345, 0.6106], ["Dy", "2i", 0.3859, 0.6993, 0.8653], ["Zr", "1a", 0, 0, 0], ["Zr", "2i", 0.1527, 0.603, 0.3306], ["O", "2i", 0.022, 0.6788, 0.8821], ["O", "2i", 0.0783, 0.9125, 0.3053], ["O", "2i", 0.1718, 0.4312, 0.5754], ["O", "2i", 0.3141, 0.0655, 0.9401], ["O", "2i", 0.4128, 0.8113, 0.565], ["O", "2i", 0.4142, 0.5826, 0.1796]]}}, "notes_on_the_results": {"notes": ["Through its 7 O, Dy1 shares edges with 5 Dy and 4 Zr, and corners with 1 Dy and 2 Zr. Through its 7 O, Dy2 shares edges with 5 Dy and 3 Zr, and corners with 1 Dy and 3 Zr. Through its 6 O, Zr1 shares edges with 4 Dy, and corners with 4 Dy and 4 Zr (Zr–O–Zr 121 to 141°). Through its 6 O, Zr2 shares edges with 5 Dy and 1 Zr, and corners with 3 Dy and 2 Zr (Zr–O–Zr 121 to 141°).", "The formation energy is relative to hcp Dy (taken without spin, though weak 5d moments would lower that metal by about 20 meV per atom in r²SCAN with 4f frozen), ω-Zr (lower in r²SCAN than its usual form) and O₂ molecules.", "Learned potentials relaxed some other structures of this formula and put them higher, and DFT didn't calculate them, so one may still be lower. Of those with another symmetry than this one, the nearest is in space group P1, and is estimated to lie about 10 meV per atom higher.", "The relaxed crystal is itself among the listed phases, one built by analogy with a form of Y₄Zr₃O₁₂.", "No moments survive from a start with parallel spins.", "The band gap is indirect, from a point near k = (0.05, 0.36, −0.29) to the zone-boundary point k = (0.5, 0, 0). The least direct gap lies at the zone-boundary point k = (0.5, 0, 0). Here k is in the reciprocal axes of the conventional cell."]}, "run_times": {"relaxation_and_ground_state": ["The learned potential PET-OMat, first guess at the structure, which DFT may not use (19 atoms): 12 s on 4 vCPUs (AMD EPYC).", "Our DFT code, r²SCAN single point, 2 runs (19 atoms): 11 s (48 k-points, spin-polarised) and 13 s (168 k-points) on 16 vCPUs (Intel Xeon).", "Our DFT code, r²SCAN relaxation (19 atoms, 48 k-points, 5 steps): 12 s on 16 vCPUs (Intel Xeon).", "Our DFT code, r²SCAN single point with band energies, 3 runs (19 atoms, 48 k-points): from 7 s (bands at 15 k-points) to 26 s (bands at 155 k-points) on 16 vCPUs (Intel Xeon), summing to 45 s.", "Together these used 22 vCPU-minutes."]}}